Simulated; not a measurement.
{"formula": "TaFeAs", "space_group": "F-43m", "property": "refractive index and optical absorption", "method": {"name": "r²SCAN by independent particles, moved to HSE06's gap, without excitons, local fields, phonons or spin–orbit coupling", "program": "dft", "known_error": "In our tests on 54 crystals with direct gaps over 1.2 eV, it missed the refractive index measured below the gap by 3% on average, while Abbe numbers were about a quarter too high, and absorption near the edge was often only half the measured."}, "notes": ["The onsets share the error of HSE06's gap. In our tests on eight compounds of Cr, Fe, Co or Ni without moments, HSE06's gap was always wider than the measured one, by 0.5 to 2.3 eV, about as much as it lay above plain r²SCAN's.", "The remaining notes are on the crystal's structure and ground state.", "r²SCAN puts the magnetic metals Cr, Fe and Co too low in energy beside many of their compounds, so one that has been made can seem unstable, most of all where that element is among its competing phases.", "The gap in r²SCAN is typically 20 to 30% too narrow, by our tests."], "caution": "Some of these results are doubtful; see the notes after them.", "structure": {"cell": {"a": 5.658}, "sites": [["Ta", "4a", 0, 0, 0], ["Fe", "4c", 0.25, 0.25, 0.25], ["As", "4b", 0.5, 0.5, 0.5]], "relaxed_in": "r²SCAN", "starting_structure": "a calculated one from the Alexandria database"}, "values": {"refractive_index_at_long_wavelengths": 4.05, "electronic_permittivity": 16.4, "refractive_index_at_589_nm": 4.64, "abbe_number": null, "onset_of_direct_absorption_at_1_per_μm_eV": 2.59, "onset_above_band_gap_eV": 0.91, "onset_of_direct_absorption_at_10_per_μm_eV": 3.02, "direct_absorption_at_589_nm_per_μm": 0, "efficiency_of_an_ideal_solar_cell_0.5_μm_thick_by_direct_absorption_percent": 6.2}, "ground_state": {"method": "r²SCAN", "program": "dft", "energy_above_hull_meV_per_atom": 53, "magnetic_order": "none"}, "notes_on_the_results": {"notes": ["Every transition is moved up by 0.72 eV, which makes the least direct gap 2.56 eV, as in HSE06. The band gap in HSE06 is 1.69 eV, and without phonons nothing is absorbed between the two.", "The transition across r²SCAN's least direct gap, at X, is allowed: its Kane energy 2|p|²/m is 1.27 eV, as a mean over polarisations.", "Up to 10 eV, the mean ε₂, smoothed by 0.1 eV, has peaks of 37 at 3.3 eV, 34 at 4.0 eV, 16 at 6.2 eV and 6.0 at 9.5 eV.", "The index rises by 0.6906 from 656 to 486 nm, for an Abbe number of 5.3, which doesn't count, since the crystal absorbs at or near those wavelengths.", "Sunlight (AM1.5G) offers 22.9 mA/cm² above the band gap of 1.69 eV, of which a film 500 nm thick on a mirror, with no reflection at its front, absorbs 5.0 by direct transitions. With only the radiative loss of a perfect absorber with that gap, a film's efficiency would be 6.2%. With so indirect a gap a real film also absorbs with a phonon's help, as silicon does, and could be far more efficient."]}, "run_times": {"this_property": ["HSE06 single point with band energies (3 atoms, 7×7×7 k-mesh, bands at 2 k-points): 16 s on 16 vCPUs (AMD EPYC).", "r²SCAN single point with independent-particle optics (3 atoms, 7×7×7 k-mesh, 43 bands, k·p interpolation between the k-points): 20 s on 4 vCPUs (AMD EPYC).", "r²SCAN single point with independent-particle optics (3 atoms, 7×7×7 k-mesh, 1 k-point for the optics, 16 empty bands): 5 s on 4 vCPUs (AMD EPYC).", "Together these used 5.9 vCPU-minutes."]}}